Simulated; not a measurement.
{"formula": "V3Ir", "space_group": "Pm-3n", "property": "relaxed structure and ground state", "method": {"name": "HSEsol", "program": "dft", "in_general": "The crystal is relaxed with density functional theory in a plane-wave PAW code, using HSEsol, a hybrid of PBEsol with a quarter of exact exchange at short range, with spin. DFT starts from a learned potential's guess (PET-MAD or PET-OMat) where that lies near the starting structure, and from the starting structure too where the guess goes far. A few collinear magnetic orders are tried wherever a moment survives, and the relaxation keeps the starting symmetry unless such an order lowers it. All this is at 0 K, for perfectly ordered crystals, without zero-point energy, spin–orbit coupling, a Hubbard U or long-range dispersion forces. Here r²SCAN relaxes each crystal first and searches its magnetic orders. HSEsol then relaxes it again on a coarser k-mesh, and its energy is corrected to the usual mesh by the change that r²SCAN shows between the two. In HSE06, where we tested it, that leaves an error of about 2 meV per atom in an insulator, and up to 20 in a metal. Where both functionals give a crystal no moments and a gap of over 0.15 eV, and r²SCAN shows that the coarser mesh displaces its structure, that is corrected in the same way.", "caveats": ["HSEsol keeps HSE06's screening length, which HSE06's authors chose partly by its agreement with 13 solids' measured band gaps."]}, "notes": ["HSEsol began from r²SCAN's result, and ran on a coarser k-mesh. Its energy is corrected to the usual mesh by the change that r²SCAN shows between the two, which in a metal leaves it uncertain by 5 to 20 meV per atom."], "structure": {"cell": {"a": 4.697}, "sites": [["V", "6c", 0.25, 0, 0.5], ["Ir", "2a", 0, 0, 0]], "relaxed_in": "HSEsol", "starting_structure": "a measured one from the Crystallography Open Database", "before_relaxation": {"space_group": "Pm-3n", "cell": {"a": 4.786}, "sites": [["V", "6c", 0.25, 0, 0.5], ["Ir", "2a", 0, 0, 0]]}}, "values": {"volume_Å3_per_atom": 12.95, "density_g_per_cm3": 11.06, "formation_energy_eV_per_atom": -0.627, "band_gap_eV": 0.0, "magnetic_order": "none"}, "measured": ["Measured at an unlisted temperature: a = 4.786 Å (Giessen et al., Journal of the Less-Common Metals 13, 62, 1967; COD 1523683). The relaxed volume is 5.5% smaller."], "notes_on_the_results": {"notes": ["Relaxed V₃Ir: space group Pm-3n, 8 atoms in the primitive cell, 12.95 Å³ per atom, 11.06 g/cm³", "Neighbours: V has 10 V (2 at 2.35 and 8 at 2.88 Å) and 4 Ir at 2.63 Å. Ir has 12 V at 2.63 Å [icosahedron].", "Formation energy: −0.627 eV per atom, from bcc V (space group Im-3m, ferromagnetic in the lowest state that our search found in HSEsol, unlike the real metal) and fcc Ir (space group Fm-3m).", "Magnetism: no moments. No lower state with moments came from a search in r²SCAN, or from a start with high spins in HSEsol.", "r²SCAN had relaxed the crystal to 13.45 Å³ per atom.", "Band gap (HSEsol): none, so it is a metal."]}, "run_times": {"this_calculation": ["r²SCAN single point, 10 runs (8 atoms): from 2 s (432 k-points, light settings) to 50 s (500 k-points, spin-polarised, light settings) on 4 vCPUs, summing to 2.4 min.", "r²SCAN single point, 3 runs (16 atoms, spin-polarised, light settings): from 27 s (6×6×6 k-mesh) to 75 s (250 k-points) on 16 vCPUs, summing to 2.3 min.", "r²SCAN relaxation (8 atoms, 500 k-points, 4 steps): 24 s on 4 vCPUs (AMD EPYC).", "HSEsol single point, 3 runs (8 atoms, 108 k-points): from 14 s to 1.8 min (spin-polarised) on 16 vCPUs, summing to 2.8 min.", "HSEsol relaxation (8 atoms, 108 k-points, 5 steps): 72 s on 16 vCPUs (AMD EPYC).", "Together these used 1.9 vCPU-hours."]}}